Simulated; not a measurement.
{"formula": "Mg14CoVO16", "space_group": "P4/mmm", "property": "lattice thermal conductivity", "of": {"temperature_K": 600}, "method": {"name": "the phonons' Boltzmann equation with three-phonon, four-phonon and isotope scattering but none by spins, and wave-like tunnelling between branches, on forces from r²SCAN+U", "program": "The DFT code, phono3py 4.13 and FourPhonon 1.3, with our own scripts for the force constants", "known_error": "In our test of r²SCAN near 300 K on 44 crystals that are bonded in three dimensions, it lay typically 13% above single crystals' measured values and 50% above polycrystals', and one in ten was off by a factor of 2. None of those was a metal or a magnet, or held hydrogen."}, "notes": ["The conductivity is a mean over directions, for the perfect lattice as it is at 0 K, whether or not that survives to this temperature.", "The force constants were fitted to the forces in 22 randomly displaced supercells, with Born charges found by perturbation theory with PBEsol+U, on the crystal as relaxed in that, with a U of 3.32 eV on Co and 2.4 eV on V.", "The strongest bonds set the cubic forces' share, which says little of a loosely held atom.", "The carriers' medians are weighted by the heat that each mode carries, and that of the free path needn't be the product of the other two. These medians follow whichever modes still carry the heat, so more scattering can raise them.", "Branches are counted from the lowest at each wavevector.", "The phonons' mesh has 225 wavevectors, and a listed mode's share of the heat is that of all its equivalent wavevectors together. The modes nearest Γ also stand for the longer waves that the mesh misses, so their shares, and those of the lowest frequencies, depend on the mesh.", "Tunnelling between branches is in the conductivity, and is left out of the shares of the heat and of the medians.", "This cell is nearly made up of copies of a smaller one, whose branches it folds together, so tunnelling's share isn't settled. In our test, on structures that a learned potential relaxed and with its forces, practically pure MgO, Si and AlN in cells of 16 to 64 atoms got 11 to 25% less conductivity than in their own cells, and up to 22% of it counted as tunnelling, against under 1%.", "The crystal is taken as perfectly ordered, and any mixing of its elements on one kind of site, as in a solid solution, would usually lower the conductivity, and greatly if their masses differ widely.", "An element's sites are numbered in the order in which the structure lists them.", "The heat capacity and the diffusivity too are the vibrations' alone.", "Wavevectors q are in the reciprocal axes of the conventional cell.", "The remaining notes are on the crystal's structure and ground state.", "In our tests on oxides, the gap in r²SCAN with a U missed measured ones by 0.5 eV on average, and was about as often too wide as too narrow.", "r²SCAN+U can choose the wrong magnetic order, or give one to a crystal that really has none."], "caution": "The crystal's structure or ground state is in some doubt; see the notes after the results.", "structure": {"cell": {"a": 8.435, "c": 4.219}, "sites": [["Mg", "2e", 0, 0.5, 0.5], ["Mg", "4k", 0.2494, 0.2494, 0.5], ["Mg", "4l", 0.2498, 0, 0], ["Mg", "4n", 0.249, 0.5, 0], ["Co", "1b", 0, 0, 0.5], ["V", "1d", 0.5, 0.5, 0.5], ["O", "1a", 0, 0, 0], ["O", "1c", 0.5, 0.5, 0], ["O", "2f", 0, 0.5, 0], ["O", "4j", 0.2499, 0.2499, 0], ["O", "4m", 0.2525, 0, 0.5], ["O", "4o", 0.2453, 0.5, 0.5]], "relaxed_in": "r²SCAN+U (U = 2.3 eV on Co and 1 eV on V)", "starting_structure": "a calculated one from the Materials Project"}, "values": {"conductivity_W_per_m_K": 15, "conductivity_by_axis_W_per_m_K": {"a": 14, "b": 14, "c": 15}, "isotopically_pure_conductivity_W_per_m_K": 15, "conductivity_in_100_nm_grains_W_per_m_K": 8.6, "conductivity_by_axis_within_one_100_nm_grain_W_per_m_K": {"a": 8.3, "b": 8.3, "c": 9.3}, "frequency_below_which_heat_is_carried_in_100_nm_grains_cm-1": {"50%": 161, "90%": 382}, "percent_of_heat_by_the_lowest_three_branches_in_100_nm_grains": 48, "lattice_thermal_diffusivity_mm2_per_s": 3.6, "isochoric_heat_capacity_MJ_per_m3_K": 4.08, "heat_carriers": {"median_free_path_nm": 70, "median_speed_km_per_s": 5.9, "median_lifetime_ps": 13, "percent_of_heat_capacity_that_carries_half_the_heat": 0.26}, "frequency_below_which_heat_is_carried_cm-1": {"50%": 100, "90%": 325}, "percent_of_heat_by_frequency_cm-1": {"0 to 50": 19, "50 to 100": 30, "100 to 150": 21, "150 to 200": 8, "200 to 250": 4, "250 to 300": 4, "300 to 350": 6, "350 to 400": 3, "over 400": 4}, "percent_of_heat_by_branch": {"1": 20, "2": 41, "3": 9, "4": 4, "5": 3, "6": 1, "7 to 96": 22}, "modes_that_carry_the_most_heat": [{"branch": 2, "at": "q = (1/5, 0, 0)", "equivalent_wavevectors": 4, "frequency_cm-1": 48, "speed_km_per_s": 5.9, "lifetime_ps": 82, "percent_of_heat": 9.7}, {"branch": 1, "at": "q = (1/5, 0, 0)", "equivalent_wavevectors": 4, "frequency_cm-1": 47, "speed_km_per_s": 5.9, "lifetime_ps": 81, "percent_of_heat": 9.6}, {"branch": 2, "at": "q = (1/5, 0, 1/9)", "equivalent_wavevectors": 8, "frequency_cm-1": 71, "speed_km_per_s": 5.9, "lifetime_ps": 39, "percent_of_heat": 8.6}, {"branch": 2, "at": "q = (1/5, 1/5, 0)", "equivalent_wavevectors": 4, "frequency_cm-1": 67, "speed_km_per_s": 5.9, "lifetime_ps": 47, "percent_of_heat": 4.9}, {"branch": 1, "at": "q = (0, 0, 1/9)", "equivalent_wavevectors": 2, "frequency_cm-1": 52, "speed_km_per_s": 5.9, "lifetime_ps": 69, "percent_of_heat": 4.6}, {"branch": 2, "at": "q = (0, 0, 1/9)", "equivalent_wavevectors": 2, "frequency_cm-1": 52, "speed_km_per_s": 5.9, "lifetime_ps": 69, "percent_of_heat": 4.6}, {"branch": 2, "at": "q = (2/5, 1/5, 0)", "equivalent_wavevectors": 8, "frequency_cm-1": 104, "speed_km_per_s": 5.6, "lifetime_ps": 15, "percent_of_heat": 2.3}, {"branch": 2, "at": "q = (2/5, 0, 1/9)", "equivalent_wavevectors": 8, "frequency_cm-1": 107, "speed_km_per_s": 5.6, "lifetime_ps": 14, "percent_of_heat": 2.1}], "heat_capacity_weighted_anharmonic_linewidth_percent_of_frequency": 2.1, "cubic_forces_at_classical_thermal_displacements_percent_of_harmonic": 18, "four_phonon_percent_of_heat_carrying_phonons_scattering": 10, "tunnelling_percent_of_conductivity": null}, "ground_state": {"method": "r²SCAN+U", "program": "dft", "energy_above_hull_meV_per_atom": 35, "magnetic_order": "antiferromagnetic"}, "notes_on_the_results": {"notes": ["The forces are those of the antiferromagnetic state that was calculated, at 0 K. Its spins or orbitals then have less symmetry than the crystal, so the fit averages the force constants over their domains, and misses the harmonic forces by 2.3%. Heat that the spins carry is left out, and so is their scattering of phonons. That scattering would lower the lattice's part, above all where the spins are disordered. In our test at 300 K, MnF₂, MnO and MnTe, and NiO and Fe₂O₃ with a U, came out at 0.7 to 1.4 times their measured conductivities, but Cr₂O₃ at 3.4 times.", "The conductivity would be 13% higher without four-phonon scattering, and unchanged in the relaxation-time approximation.", "Our own correction for the longest sound waves, which phono3py's mesh samples poorly, gives 17% of the conductivity.", "The grains' walls are taken to scatter every phonon. The conductivity in grains includes 1.8 W/(m K) of tunnelling, which was calculated again with the walls' scattering added to the modes' widths. The values by axis within one grain include tunnelling.", "Tunnelling isn't calculated again for the mean values without four-phonon scattering and with one isotope of each element, but is held at 1.8 W/(m K).", "By the fitted force constants, the lowest optical mode at Γ is 173 cm⁻¹, moving the atoms mostly along c, with 51% of its kinetic energy on Co, 20% on V, 17% on O and 12% on Mg; and the lowest mode of the waves that double the cell, at X, is 113 cm⁻¹, moving the atoms mostly along c, with 44% of its kinetic energy on Mg (19% on Mg3 and 12% on Mg2), 31% on O (11% on O5) and 24% on Co. A mode can be low because its atoms are heavy, so these shares needn't show which atom is held most loosely.", "A separate calculation of its harmonic spectrum, by frozen waves, found no imaginary mode at its own wavevectors.", "The remaining notes are on the crystal's structure and ground state.", "The lowest calculated mixture of competing phases rests on the fitted energy of Co, with which that metal's compounds are usually off by 0.1 eV for each of its atoms, and seldom by over 0.3. Alloys and other metal-rich compounds of Co are left out in r²SCAN+U, and one of them might lower the mixture."]}, "run_times": {"this_property": ["Drawing of randomly displaced supercells: 5 s on 4 vCPUs (AMD EPYC).", "r²SCAN+U single point, 25 runs (spin-polarised): from 2.2 min (192 atoms, 4 k-points) to 45 min (320 atoms, 2×2×2 k-mesh) on 16 vCPUs (Intel Xeon), summing to 4.8 h.", "r²SCAN+U single point (320 atoms, 2×2×2 k-mesh, spin-polarised): 13 min on 32 vCPUs (Intel Xeon).", "PBEsol+U single point, 2 runs (64 atoms, 16 k-points, spin-polarised): 21 to 39 s each on 16 vCPUs (Intel Xeon).", "PBEsol+U search for the lowest filling of the orbitals (64 atoms, 4 k-points, spin-polarised, light settings): 2.9 min on 16 vCPUs (Intel Xeon).", "PBEsol+U relaxation, 2 runs (64 atoms, spin-polarised): 46 s (16 k-points, 5 steps) and 71 s (96 k-points, 2 steps) on 16 vCPUs (Intel Xeon).", "PBEsol+U single point with band energies, 2 runs (64 atoms, 96 k-points, spin-polarised): 59 s (bands at 47 k-points) and 98 s (bands at 37 k-points) on 16 vCPUs (Intel Xeon).", "PBEsol+U DFPT permittivity and Born charges with their ground state (64 atoms, 36 k-points, further k-points of its own for the field's response, spin-polarised): 16 min on 16 vCPUs (Intel Xeon).", "phono3py and FourPhonon, phonon Boltzmann transport with three-phonon scattering and randomly sampled four-phonon processes, after a fit of force constants to given forces (32 atoms, 225 three-phonon q-points): 5.7 min on 16 vCPUs (AMD EPYC).", "Together these used 91 vCPU-hours."]}}